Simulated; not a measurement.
{"formula": "Zr2Ir3Si", "space_group": "R-3m", "property": "electric field gradients and quadrupole couplings", "method": {"name": "r²SCAN", "program": "dft", "known_error": "These runs use's own PAW data, which differ from the ground state's."}, "notes": ["The gradients are for atoms at rest. Vzz is the tensor's principal value of largest size. A coupling is the size of eQVzz/h, for the isotope's tabulated quadrupole moment Q (Stone, IAEA, INDC(NDS)-0833, 2021).", "Spin–orbit coupling is left out, which can move the gradients at and beside Ir. In our tests it moved some heavy elements' by next to nothing, and Bi's in Bi₂Se₃ by over half."], "caution": "Some of these results are doubtful; see the notes after them.", "structure": {"cell": {"a": 5.355, "c": 11.71}, "sites": [["Zr", "6c", 0, 0, 0.3737], ["Ir", "9d", 0.5, 0, 0.5], ["Si", "3a", 0, 0, 0]], "relaxed_in": "r²SCAN", "starting_structure": "a calculated one from the Alexandria database"}, "values": {"sites": {"Zr": {"Vzz_1e21_V_per_m2": 2.7, "asymmetry": 0.0, "isotope": "91Zr", "quadrupole_coupling_size_MHz": 11.5, "highest_NQR_line_MHz": 3.45}, "Ir": {"Vzz_1e21_V_per_m2": -14.6, "asymmetry": 0.5, "Vzz_axis": "at 56° to its shortest bond (to Si)", "isotope": "191Ir", "quadrupole_coupling_size_MHz": 289, "highest_NQR_line_MHz": 150}, "Si": {"Vzz_1e21_V_per_m2": -2.03, "asymmetry": 0.0}}}, "ground_state": {"method": "r²SCAN", "program": "dft", "energy_above_hull_meV_per_atom": 46, "magnetic_order": "none"}, "notes_on_the_results": {"notes": ["By Löwdin's projections in the DFT code, Ir's d orbitals hold 7.99 electrons, and dxy + dx²−y² − (dxz + dyz)/2 − dz² is +0.13, with z along the axis of Vzz. These counts move charge from anions to cations, so they compare only between sites with like neighbours, and to about 0.03 electron. A positive imbalance makes Vzz more positive, but uneven p orbitals, which aren't counted, often outweigh it.", "The gradient at Ir is less sure than the known error says.", "At Zr and Si, a coarser mesh of k-points may change the gradient by up to a quarter, or by 0.04 × 10²¹ V/m² where it is small."]}, "run_times": {"this_property": ["r²SCAN single point with electric field gradients (6 atoms, 17×17×17 k-mesh): 3.6 min on 4 vCPUs (Intel Xeon).", "r²SCAN single point with electric field gradients on a coarser k-mesh as a check (6 atoms, 13×13×13 k-mesh): 24 s on 4 vCPUs (Intel Xeon).", "r²SCAN single point (6 atoms, 10×10×10 k-mesh): 12 s on 4 vCPUs (AMD EPYC).", "Together these used 17 vCPU-minutes."]}}